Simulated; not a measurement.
{"formula": "Cu2SnS3", "space_group": "Cc", "property": "plasma frequency and Fermi velocity", "method": {"name": "r²SCAN", "program": "The DFT code and BoltzTraP2 26.3.1", "known_error": "In our tests on 28 metals, its plasma frequencies missed the measured ones by 13% in the median and were mostly too high, most of all in the magnets Fe and FeSn, at 1.7 and 2.6 times the measured."}, "notes": ["The remaining notes are on the crystal's structure and ground state.", "r²SCAN puts Cu's and Ag's filled d levels too high, so such a compound's gap is typically 0.6 to 1.1 eV too narrow, and can close."], "caution": "Some of these results are doubtful; see the notes after them.", "structure": {"cell": {"a": 6.642, "b": 11.503, "c": 6.664, "beta": 109.65}, "sites": [["Cu", "4a", 0, 0.0816, 0], ["Cu", "4a", 0.0091, 0.2478, 0.4991], ["Sn", "4a", 0.0205, 0.4071, 0.0164], ["S", "4a", 0.3707, 0.0904, 0.1166], ["S", "4a", 0.3752, 0.2608, 0.6348], ["S", "4a", 0.4056, 0.4154, 0.135]], "relaxed_in": "r²SCAN", "starting_structure": "a measured one from the Crystallography Open Database"}, "values": {"plasma_frequency_eV": null, "rms_fermi_velocity_1e5_m_per_s": null, "resistivity_times_mean_free_path_1e-16_ohm_m2": null}, "ground_state": {"method": "r²SCAN", "program": "dft", "energy_above_hull_meV_per_atom": 19, "magnetic_order": "none"}, "notes_on_the_results": {"notes": ["A gap has been measured in this crystal, though the bands that are used here have none. So it may really be no metal, and the results hold only for the calculated state.", "BoltzTraP2 interpolated the bands from 1880 irreducible k-points. The sums over the Fermi surface are at 300 K, without spin–orbit coupling. The plasma frequency is Drude's, unscreened. All electrons are taken to have one mean free path λ, which isn't calculated. Correlations that make electrons heavier are left out. The figures below failed a check, so they are only a guide, and aren't given as values.", "The plasma frequency is 0.24 eV at 2° from the normal to the ab plane, 0.18 along b and 0.16 at 2° from a, with a root mean square of 0.20. The root-mean-square velocity is 2.67 × 10⁵ m/s.", "The resistivity times λ is 2500 × 10⁻¹⁶ Ω m² normal to the ab plane, 4800 along b and 6700 along a, with a harmonic mean of 4000. A product of over 999 isn't given as a value, since it is only rough, and the k-mesh's noise can make it far too low.", "With under 0.02 states per eV and atom at the Fermi level the sums are unsure, since the k-meshes may miss or misjudge such small pockets of carriers. The valence and conduction bands overlap by next to nothing, if at all, so the number of carriers depends strongly on the temperature.", "These figures aren't quite converged: between the two densest k-meshes that were used, the lowest, the middle and the highest plasma frequency differ by 0.00, 0.01 and 0.02 eV, and their root mean square by 5%.", "A plasma frequency under 0.2 eV may be mostly the k-mesh's noise.", "These figures fail our check of the slopes at some points, where the interpolated ones are about 7% too shallow."]}, "run_times": {"this_property": ["r²SCAN single point with band energies, 8 runs (12 atoms, 192 k-points): from 33 s (bands at 94 k-points) to 2.5 min (bands at 940 k-points) on 16 vCPUs, summing to 8.5 min.", "BoltzTraP2, band interpolation and Boltzmann transport, 4 runs (12 atoms, 4 bands): from 2 s (94 irreducible k-points) to 16 s (1,880 irreducible k-points) on 4 vCPUs (AMD EPYC), summing to 24 s.", "Together these used 2.3 vCPU-hours."]}}